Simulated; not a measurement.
{"material": "amorphous P₁₀Te₉₀", "nominal_atomic_percent": {"P": 10.0, "Te": 90.0}, "how_its_cells_were_made": "A learned potential (a NEP) cooled 6 melts of about 100 atoms (starting temperature 1200 K) at 0.7 to 2.1 K/ps, under 0.3 GPa, and another, PET-MAD, annealed them. VASP, in r²SCAN+rVV10 without spin, then relaxed each glass's atoms and volume at 0 K. The melts were cooled under a load, which was chosen to bring six trial glasses near their measured densities. So fast a quench leaves more disorder than a real glass has, and the composition may really crystallise or unmix.", "cell": "Number 1 of 6. One cell's values scatter about the glass's.", "atoms_in_the_cell": {"P": 10, "Te": 90}, "structure": {"method": "A learned potential's quench, last relaxed in r²SCAN+rVV10 by our DFT code.", "cubic_cell_side_angstrom": 15.257, "positions_angstrom": {"P": [[2.41, 10.0, 8.65], [2.66, 11.13, 6.75], [11.38, 13.72, 8.0], [13.71, 12.12, 6.48], [10.29, 11.2, 6.51], [13.16, 14.28, 6.77], [11.35, 13.64, 4.55], [4.77, 10.71, 6.13], [9.96, 13.42, 6.31], [12.03, 11.54, 5.15]], "Te": [[8.74, 10.23, 4.81], [14.56, 4.71, 0.31], [5.45, 10.88, 14.45], [9.68, 6.29, 4.68], [12.92, 6.79, 10.79], [10.47, 7.13, 1.73], [14.93, 2.66, 7.64], [2.33, 13.43, 7.74], [12.52, 1.83, 12.3], [5.0, 13.63, 11.59], [9.92, 1.32, 4.3], [5.26, 3.74, 10.07], [0.25, 8.77, 8.14], [1.37, 14.72, 5.24], [2.03, 9.95, 1.95], [7.94, 5.66, 1.03], [7.46, 7.16, 10.39], [1.82, 5.49, 5.76], [5.95, 11.42, 2.26], [14.32, 13.02, 11.22], [0.77, 8.03, 5.4], [11.11, 5.05, 7.6], [5.76, 7.49, 0.89], [14.91, 14.15, 13.74], [11.35, 12.5, 11.58], [10.25, 2.53, 0.38], [11.81, 11.12, 14.54], [5.84, 14.4, 0.65], [8.22, 14.79, 12.37], [11.82, 8.24, 5.31], [8.02, 7.94, 6.38], [14.44, 0.09, 8.77], [2.15, 13.47, 11.66], [6.49, 5.49, 8.23], [13.96, 13.12, 2.31], [11.91, 13.94, 14.68], [14.02, 9.43, 10.97], [5.71, 8.79, 3.33], [4.13, 1.62, 12.45], [8.03, 12.54, 8.71], [15.21, 11.83, 4.46], [8.29, 10.79, 14.52], [13.44, 6.26, 6.36], [6.07, 2.57, 5.89], [11.79, 10.72, 2.12], [5.14, 5.6, 13.53], [3.65, 4.44, 2.2], [2.79, 2.14, 14.89], [3.95, 8.05, 8.18], [7.64, 2.16, 13.46], [12.36, 3.72, 9.81], [1.59, 7.5, 12.34], [10.74, 7.43, 9.23], [9.7, 12.77, 2.86], [2.88, 14.95, 1.11], [2.48, 4.13, 9.58], [8.46, 3.56, 11.21], [15.06, 1.69, 13.51], [5.3, 13.72, 8.38], [12.9, 3.93, 3.73], [12.56, 1.81, 1.96], [4.83, 7.36, 11.32], [5.73, 12.97, 5.67], [0.65, 11.03, 15.08], [8.75, 14.1, 14.97], [6.12, 9.91, 8.15], [6.77, 1.49, 1.93], [0.24, 0.32, 2.39], [8.48, 8.11, 13.46], [13.34, 8.03, 2.36], [11.12, 7.66, 14.17], [2.32, 10.45, 12.97], [2.27, 0.89, 10.54], [7.39, 4.45, 3.51], [12.06, 2.37, 5.95], [3.33, 12.11, 3.09], [4.75, 1.3, 3.84], [0.82, 4.49, 2.65], [8.01, 0.39, 6.06], [8.47, 11.69, 11.38], [11.2, 1.02, 8.95], [5.37, 10.91, 11.56], [11.52, 4.02, 13.72], [4.36, 5.55, 4.68], [12.36, 11.12, 9.36], [1.2, 4.63, 11.93], [2.07, 1.93, 6.31], [14.55, 7.46, 15.13], [8.44, 1.76, 9.09], [2.92, 6.78, 14.71]]}}, "density": {"method": "The volume that VASP's r²SCAN+rVV10 gave after the learned potential's quench.", "known_error": "It was about 4% under the measured density in 32 chalcogenide glasses and films.", "g_per_cm3": 5.51}, "thermal_conductivity": {"method": "Calculated by the harmonic theory of Allen and Feldman, in r²SCAN+rVV10 without spin, by our plane-wave PAW DFT code. That relaxed the cell's atoms again at its volume, to 0.003 eV/Å, and found its force constants by perturbation theory, at 300 eV and Γ. They were interpolated to 4×4×4 wavevectors. The long-ranged forces of the Born charges are left out in this cell, where the filled and empty levels at that k-point, which may be a defect's, lie within 0.5 eV, and the levels there are smeared by 0.05 eV. A mode's diffusivity sums its couplings to the others by the heat flux, and we gave that sum's delta function a Gaussian's standard deviation of 0.26 meV, which is four spacings of the lower half of the modes. The modes have Bose–Einstein statistics, and the structure is frozen at every temperature. Anharmonicity, the long free paths of sound waves, any electrons' heat and a film's interfaces are left out.", "known_error": "It usually reads low, and it failed its check on changes. For about 35 chalcogenide glasses and films at room temperature, it gave a median of about 0.75 of the measured value, and 0.6 to 1.15 for eight in ten. Most bulk selenides read about 0.7, as did Ge₂Sb₂Te₅, the best-measured film, while one laboratory's films and two Te-rich glasses mostly read high. It followed the changes among bulk Ge–Ga–Se glasses, but among like tellurides it did worse than assuming none. Other temperatures are unchecked, and many such glasses soften or crystallise below 600 K.", "cautions": ["Some of these results are doubtful; see the notes after them."], "at_300_k_w_per_m_k": 0.145, "along_x_y_and_z_at_300_k_w_per_m_k": [0.163, 0.137, 0.137], "by_temperature_w_per_m_k": {"100 K": 0.138, "150 K": 0.142, "200 K": 0.144, "250 K": 0.145, "300 K": 0.145, "400 K": 0.146, "500 K": 0.146, "600 K": 0.146}, "notes_on_the_results": {"cautions": ["In this cell, some interpolated modes away from Γ are imaginary, and are left out."]}}, "notes_on_the_results": {"remarks": ["2 of the 6 melts showed Bragg peaks at first, and ended amorphous only when cooled again, faster."]}, "run_times": ["r²SCAN+rVV10 relaxation, perturbation theory and Allen–Feldman sums in our DFT code (100 atoms): 3,399 s on 16 vCPUs (AMD EPYC)."]}